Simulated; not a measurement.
{"formula": "BaCuSF", "space_group": "P4/nmm", "property": "quasiparticle band gap", "method": {"name": "G₀W₀ from r²SCAN with the DFT code's correction for the incomplete basis, without phonons or spin–orbit coupling, but for the values that name the coupling", "program": "The DFT code, with the basis correction from", "known_error": "In our tests on 40 compounds of Cu, G₀W₀ from r²SCAN with the basis correction and the self-energy's diagonal alone missed 26 measured band gaps by 0.3 eV on average (by 14% in the median) and by 0.8 at worst, and was too wide in 6 and too narrow in 20. It lay from 0.19 eV below to 0.78 eV above the 14 measured optical gaps, which excitons can lower, and differed from them by 7% in the median. Spin–orbit coupling was included in those tests."}, "notes": ["For the gap with spin–orbit coupling, each band edge is moved as the coupling moves it in r²SCAN.", "Excitons absorb light below this gap: by some tens of meV in a covalent semiconductor, by up to several tenths of an eV in an oxide, and by 1 to 4 eV where molecular ions or separate groups, such as NO₂⁻ or VO₄³⁻, hold them."], "caution": "Some of these results are doubtful; see the notes after them.", "values": {"band_gap_eV": 3.15, "gap_type": "direct, or nearly so", "valence_top_at": "Γ", "conduction_bottom_at": "Γ", "least_direct_gap_eV": 3.15, "numerical_error_eV": 0.25, "quasiparticle_weight_at_valence_top": 0.73, "quasiparticle_weight_at_conduction_bottom": 0.8, "gap_between_the_same_states_in_r²SCAN_eV": 1.86, "gap_between_the_same_states_with_bare_exchange_eV": 10.8, "band_gap_with_spin_orbit_eV": 3.13, "least_direct_gap_with_spin_orbit_eV": 3.13}, "measured": ["Measured: band gap 3.2 eV (optical measurement).", "Measured: band gap 3.2 eV (P4/nmm, 298 K, bulk, undoped).", "Measured: band gap 3.2 eV (298 K, bulk sample, undoped).", "Measured: optical gap 3.2 eV (at about 300 K)."], "structure": {"origin_choice": 2, "cell": {"a": 4.092, "c": 9.071}, "sites": [["Ba", "2c", 0.25, 0.25, 0.3209], ["Cu", "2a", 0.75, 0.25, 0], ["S", "2c", 0.25, 0.25, 0.8568], ["F", "2b", 0.75, 0.25, 0.5]], "relaxed_in": "r²SCAN", "starting_structure": "a calculated one from the Materials Project"}, "ground_state": {"method": "r²SCAN", "program": "dft", "energy_above_hull_meV_per_atom": 0, "band_gap_eV": 1.86, "magnetic_order": "none"}, "notes_on_the_results": {"notes": ["Other k-points, in another valley or along a flat band, lie so near an edge in energy that whether the gap is direct is too close to tell. Taken at face value, the valence band is 0.01 eV lower at Z than at Γ.", "On 50 k-points, with the screening and the empty bands cut off at 100 eV, G₀W₀'s gap is an unconverged 2.62 eV between the final edge states. Extrapolating the mesh, from 16 and 50 points, changes that by +0.02 eV. The DFT code's own correction for the incomplete basis, taken from two further runs on that finer mesh, one without it and one with it and with the program's own choice of bands and screening cutoff, changes it by +0.51 eV. The numerical error is about ±0.25 eV, mostly from the basis. The basis's share of that error isn't measured for this crystal, but is taken as 40% of the correction, and at least 0.25 eV.", "The compact d levels of Cu converge very slowly with the basis in GW, so where they form a band edge, the gap rests on the DFT code's correction for that basis, and may be off by a few tenths of an eV.", "Spin–orbit coupling changes r²SCAN's gap by under 0.02 eV.", "As is usual, this G₀W₀ takes only the self-energy's diagonal, and linearises the quasiparticle equation. The weights Z are from the runs without the basis correction.", "The DFT code gives the quasiparticle levels and their correction for the basis, and our own scripts extrapolate them in k-points and interpolate them onto a denser mesh of k-points."]}, "run_times": {"this_property": ["G₀W₀@r²SCAN quasiparticle energies with their ground state, 2 runs (8 atoms, 387 bands, 100 eV screening cutoff): 9 s (16 k-points) and 19 s (50 k-points) on 4 vCPUs (AMD EPYC).", "r²SCAN single point with band energies (8 atoms, 64 k-points, bands at 12 k-points): 5 s on 4 vCPUs (AMD EPYC).", "G₀W₀@r²SCAN quasiparticle energies without the basis correction, with their ground state (8 atoms, 50 k-points, 387 bands, 100 eV screening cutoff): 83 s on 4 vCPUs (Intel Xeon).", "G₀W₀@r²SCAN quasiparticle energies with the basis correction, with their ground state (8 atoms, 50 k-points, 250 bands, 100 eV screening cutoff): 91 s on 4 vCPUs (Intel Xeon).", "r²SCAN+SOC single point with band energies (8 atoms, 64 k-points, with a search for the band edges over many further k-points): 21 s on 16 vCPUs (Intel Xeon).", "Together these used 19 vCPU-minutes."]}}